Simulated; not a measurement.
{"property": "XPS core-level shifts at a defect", "host": "α-quartz SiO₂", "formula": "SiO2", "space_group": "P3_221", "defect": "Hf on a site of Si next to a vacancy of O", "symbol": "Hf_Si–v_O(+2)", "charge": 2, "series": ["Core-level shifts of Hf in α-quartz SiO₂", "Core-level shifts of the host's atoms around a guest on a site of Si next to a vacancy of O in α-quartz SiO₂"], "method": "Every value is calculated by DFT, and not measured, in the plane-wave PAW program VASP 6.6.1. The cell has 144 sites, on a lattice from r²SCAN in our DFT code, with one mean-value k-point, a cutoff of 410 eV and the PAW files Hf_sv_GW, O and Si_GW. The start is the lowest state of this charge in an earlier search of many sites, shapes and spins, in r²SCAN and HSE06. Its relaxation is in the meta-GGA r²SCAN, as a closed shell. That state's bonds, charges and core levels are used to choose at most three atoms, within 5.5 Å of the defect. On that structure, r²SCAN, the screened hybrid HSE06 and the GGA PBEsol give each one's binding energy as the difference of two total energies (ΔSCF), without and with a whole core hole. Its electron leaves the cell, the valence electrons relax, and the atoms and the other core electrons are held. The hole has no spin, and there is no spin–orbit coupling. Such an energy holds a constant of the PAW file, so only its shift is given, from a reference in the same supercell. Our own code aligns each cell with the perfect one by its far atoms' core levels, and takes out the potential of a charged defect's images, as Kumagai and Oba's point charges (Phys. Rev. B 89, 195205) in the crystal's calculated static permittivity. Bader charges are from critic2, with the smooth valence density summed in the whole density's basins, so they can differ from all-electron ones. The warm-ups start from neutral atoms' density, which in a charged cell draws a harmless warning from VASP's mixer (BRMIX).", "definitions": "A positive shift is to a higher binding energy. It's that between two peaks of one sample, with one Fermi level, in the limit of few defects. A defect that moves the Fermi level also moves all the peaks together, which isn't counted. A charged defect's own potential is counted, with no screening by free carriers or by a nearby defect of the other sign. The initial-state part is from the Kohn–Sham core level in the ground state, and the screening part is the rest, which is negative where the electrons screen the hole better than at the reference. The final state is the one that an SCF with a closed shell reached, and there are no satellites, widths or intensities. Few atoms lie beside a dilute defect, so a shift doesn't show that its peak could be seen. A small v is a vacancy.", "lab_check": "This method missed its lab check, whose mark was a mean miss of 25%. On 36 shifts of a host's atom with one or two known bonds changed, r²SCAN's mean miss was 0.63 eV, or 56% of the measured shifts' mean size (59% in HSE06 and 52% in PBEsol). Of the 34 that were measured at 0.3 eV or more, it gave 33 the right sign and 1 almost no shift, but it gave the smaller shift of Si–H in silicon the wrong sign. All are lines of O, C, Si, Ge or As, so no metal's line was checked, and none was measured at a lone defect in a bulk crystal. They are of the same bond at a surface, at an interface or in a film, where its strain, screening and charge differ. Our shift was too large in 13 of the 14 where our defect was charged (mostly O–H), and too small in 15 of the 22 where it was neutral. On 6 shifts between two forms of a guest, mostly in heavily doped or implanted samples, r²SCAN's mean miss was 2.55 eV (89%), with every sign right. Most of that miss is from two shifts in SiO₂ between forms of opposite charge, which it made about 2.5 times too large.", "known_error": "In our tests in r²SCAN, a cell about twice as large moved 35 shifts at 16 charged defects by a mean 0.02 eV (1.5% of their mean size) and at most 0.08, and 12 shifts at 6 neutral ones by a mean 0.04 eV (6%) and at most 0.15, at a deep defect in silicon. A cutoff of 600 eV with harder PAW files for the light elements moved 20 shifts by a mean 0.01 eV (0.7%). Like atoms' core levels in the perfect cells differ by up to 0.04 eV, and mostly by under 0.01, so a shift of under 0.1 eV means little. Searching 61 defects again, with three times the random moves, found a lower state at 7 of their 183 stable charges (4%).", "notes": ["In r²SCAN the core levels of the atoms far from Hf_Si–v_O(+2) scatter by 0.23 eV, so its alignment is less sure, and any error in that moves all its shifts alike.", "In our tests on a few gas molecules, this PAW file for Hf, with its frozen core, made Hf 4f shifts from the HfO₂ molecule's line about 0.3 eV (19%) larger than all-electron ΔSCF's in PySCF."], "lines": [{"line": "Hf 4f", "atom": "Hf2", "which": "the defect's own Hf", "neighbours_in_r²SCAN": "6 O at 1.88 to 2.59 Å", "Bader_charge_in_r²SCAN_e": 2.58, "against": "the line of Hf_Si(0) in the same crystal", "shift_eV": {"r²SCAN": 2.05, "HSE06": 2.08, "PBEsol": 1.98}, "agreement_between_methods": "The three methods agree on the sign. They span 0.10 eV, or 5% of their mean size.", "parts_in_r²SCAN_eV": {"initial_state": 2.16, "screening": -0.11}, "alignment_and_images_included_in_r²SCAN_eV": 1.2, "reference_sites_in_r²SCAN": [{"neighbours": "4 O at 1.92 to 1.93 Å", "Bader_charge_e": 2.58}], "shift_in_r²SCAN_in_a_cell_of_288_sites_eV": 2.11}, {"line": "O 1s", "atom": "O9", "which": "the O whose bonds the defect changes most, or one of several such, which is on or near a site of its own, 1.9 Å from the nearest part of the defect", "neighbours_in_r²SCAN": "1 Si at 1.61 Å and 1 Hf at 1.94 Å", "Bader_charge_in_r²SCAN_e": -1.38, "against": "the line of O in the perfect crystal", "shift_eV": {"r²SCAN": 0.41, "HSE06": 0.45, "PBEsol": 0.47}, "agreement_between_methods": "The three methods agree on the sign. They span 0.06 eV, or 14% of their mean size.", "parts_in_r²SCAN_eV": {"initial_state": 1.05, "screening": -0.64}, "alignment_and_images_included_in_r²SCAN_eV": 1.28, "reference_sites_in_r²SCAN": [{"neighbours": "2 Si at 1.61 to 1.62 Å", "Bader_charge_e": -1.62}], "shift_in_r²SCAN_in_a_cell_of_288_sites_eV": 0.39}, {"line": "O 1s", "atom": "O7", "which": "of the O at and around the defect, the one with the largest initial-state shift, which is on or near a site of its own, 1.8 Å from the nearest part of the defect", "neighbours_in_r²SCAN": "3 Si at 1.77 to 1.84 Å", "Bader_charge_in_r²SCAN_e": -1.65, "against": "the line of O in the perfect crystal", "shift_eV": {"r²SCAN": 3.41, "HSE06": 3.45, "PBEsol": 3.31}, "agreement_between_methods": "The three methods agree on the sign. They span 0.14 eV, or 4% of their mean size.", "parts_in_r²SCAN_eV": {"initial_state": 3.82, "screening": -0.41}, "alignment_and_images_included_in_r²SCAN_eV": 1.16, "reference_sites_in_r²SCAN": [{"neighbours": "2 Si at 1.61 to 1.62 Å", "Bader_charge_e": -1.62}], "shift_in_r²SCAN_in_a_cell_of_288_sites_eV": 3.38}], "structure_in_r²SCAN": {"shape": "One Si lies between the sites, with 4 O at 1.58 to 1.84 Å. One Hf lies between the sites, with 6 O at 1.88 to 2.59 Å. A 2-fold site of O is empty, 3.02 Å from the Si and 3.13 Å from the Hf. A 4-fold site of Si is empty, 4.44 Å from the Si and 1.53 Å from the Hf. A 4-fold site of Si is empty, 1.41 Å from the Si and 4.47 Å from the Hf. Those two atoms are 5.78 Å apart.", "largest_force_eV_per_Å": 0.03, "triplet_above_the_closed_shell_at_this_structure_and_k_point_eV": 5.91, "nearest_and_most_shifted_atoms": {"columns": "atom, x, y and z (Å from the defect's middle), Bader charge (e), and initial-state shift (eV; Hf 4f, O 1s and Si 2p) from its own site in the perfect crystal, or for one of the defect's own atoms from its reference", "rows": ["Si1 -1.521 1.708 -1.782 +3.21 +2.23", "Hf2 1.066 -2.340 1.435 +2.58 +2.16", "O3 -1.939 2.336 -0.393 -1.61 +1.75", "O4 -1.895 0.178 -1.906 -1.60 +1.69", "O5 0.009 1.930 -2.180 -1.60 +1.80", "O6 2.373 -0.907 1.589 -1.39 +0.88", "O7 -2.425 2.719 -3.025 -1.65 +3.82", "O8 -0.415 -1.468 2.201 -1.40 +0.92", "O9 0.794 -2.167 -0.473 -1.38 +1.05", "O10 2.517 -3.773 0.344 -1.61 +2.30", "O11 2.600 -2.687 3.317 -1.61 +2.40", "O12 -0.156 -4.618 1.611 -1.62 +2.25", "Si13 1.824 -3.230 -1.110 +3.21 +1.30", "Si14 3.385 -1.284 2.779 +3.21 +1.25", "Si15 0.802 3.267 -2.664 +3.23 +1.35", "Si16 -1.693 -1.131 -2.870 +3.24 +1.25", "Si17 -4.102 3.108 -2.620 +3.22 +2.09", "Si18 -1.557 3.342 -4.439 +3.21 +2.21", "O19 -2.319 4.629 -5.003 -1.61 +1.87"]}, "references": {"Hf_Si(0)": "One Hf lies on a 4-fold site of Si, with 4 O at 1.92 to 1.93 Å."}, "primitive_cell_Å": ["4.9192 0.0000 0.0000", "-2.4596 4.2602 0.0000", "0.0000 0.0000 5.4160"], "supercell_matrix": [[-2, 1, 0], [-2, -3, 0], [2, 1, 2]], "nearest_image_Å": 13}, "run_times": ["r²SCAN relaxation in VASP, with core levels and a triplet's single point (143 atoms): 1,280 s on 16 vCPUs (AMD EPYC).", "r²SCAN relaxation of the perfect cell in VASP, with core levels and Bader charges (144 atoms): 271 s on 16 vCPUs (Intel Xeon).", "r²SCAN relaxation in VASP, with core levels, a triplet's single point and Bader charges (144 atoms): 820 s on 16 vCPUs (AMD EPYC).", "r²SCAN single point in VASP, and its Bader charges in critic2, 3 runs (143 to 144 atoms): 167 to 223 s each on 16 vCPUs (AMD EPYC).", "r²SCAN single points without a core hole and with each, in VASP, from a semilocal warm-up, 3 runs (143 to 144 atoms): 248 to 790 s each on 16 vCPUs (AMD EPYC).", "HSE06 single point without a core hole, in VASP, from a semilocal warm-up, 3 runs (143 to 144 atoms): 608 to 736 s each on 16 vCPUs (AMD EPYC, Intel Xeon).", "HSE06 single point with a core hole, in VASP, from a semilocal warm-up, 5 runs (143 to 144 atoms): 836 to 1,044 s each on 16 vCPUs (AMD EPYC, Intel Xeon).", "PBEsol single points without a core hole and with each, in VASP, from a semilocal warm-up, 3 runs (143 to 144 atoms): 157 to 385 s each on 16 vCPUs (AMD EPYC).", "PBEsol single point without a core hole, in VASP, from a semilocal warm-up (144 atoms): 74 s on 16 vCPUs (Intel Xeon).", "r²SCAN relaxation in VASP, with core levels and a triplet's single point, 2 runs (287 to 288 atoms): 5,973 to 11,879 s each on 32 vCPUs (AMD EPYC, Intel Xeon).", "r²SCAN relaxation of the perfect cell in VASP, with core levels (288 atoms): 513 s on 32 vCPUs (AMD EPYC).", "r²SCAN single points without a core hole and with each, in VASP, from a semilocal warm-up, 3 runs (287 to 288 atoms): 722 to 2,954 s each on 32 vCPUs (AMD EPYC, Intel Xeon)."]}